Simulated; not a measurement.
{"formula": "Cs2Au2Se3", "space_group": "C2/c", "property": "orbital make-up of the electronic states", "method": {"name": "r²SCAN+rVV10, with Löwdin's projections of the states", "program": "our DFT code", "known_error": "In our tests on 61 crystals, our DFT code and VASP agreed within 0.05 eV on a centre and 1 point on a share nine times in ten, but another choice of orbitals often changes a share by 10 to 60% of itself, and typically moves a centre by 0.1 eV, or by 0.3 for an early metal's d and 0.7 for a metal's p."}, "notes": ["Our DFT code projects the states on free atoms' orbitals, made orthogonal by Löwdin's method, and our own script averages over energy, so counts and shares are approximate.", "A shell's centre is the mean energy of the middle 80% of its filled states, over all its element's atoms, and its marks are the means around their 10% and 90% points. Its count includes its share of the bonds, so a formally empty shell has one too.", "Energies are from the valence-band top, and states are counted down to −12 eV, or −17 for Cs 5p and Se 4p. A shell may have gaps between its marks, so its centre is a mean and needn't be a level. Weight in a distant band can pull a mark far out, and the centre too.", "The shares of the highest filled and the lowest empty state are means over any states that are degenerate with them. Those within 0.3 eV can differ, since a flatter band nearby can outweigh that state.", "The rest of the states lies in shells that aren't named, such as most elements' outer s, or in no orbital, as between the atoms. Most metals' empty p shells aren't projected on, so their neighbours' counts and shares take in part of that weight.", "The empty d shell of Cs isn't projected on, so the other atoms' shares take in part of that weight.", "These states are calculated without spin–orbit coupling, which would split Au 5d, Cs 5p and Se 4p.", "The remaining notes are on the crystal's structure and ground state.", "The gap in r²SCAN+rVV10 is typically 20 to 30% too narrow, by our tests."], "values": {"filled_shells": {"Cs 5p": {"electrons_per_atom": 6.0, "centre_eV": -8.29, "lower_mark_eV": -8.5, "upper_mark_eV": -8.0}, "Au 5d": {"electrons_per_atom": 9.6, "centre_eV": -3.16, "lower_mark_eV": -4.6, "upper_mark_eV": -1.8}, "Se 4p": {"electrons_per_atom": 4.6, "centre_eV": -2.25, "lower_mark_eV": -5.2, "upper_mark_eV": -0.4}}, "shares_within_0.3_eV_of_the_valence_band_top_percent": {"Se 4p": 80, "Au 5d": 13, "the rest": 7}, "shares_within_0.3_eV_of_the_conduction_band_bottom_percent": {"Se 4p": 69, "Au 5d": 7, "the rest": 25}, "shares_of_the_highest_filled_state_percent": {"Se 4p": 78, "Au 5d": 13, "the rest": 9}, "shares_of_the_lowest_empty_state_percent": {"Se 4p": 68, "Au 5d": 6, "the rest": 26}}, "structure": {"cell": {"a": 9.66, "b": 13.333, "c": 7.178, "beta": 89.56}, "sites": [["Cs", "8f", 0.2282, 0.3929, 0.1353], ["Au", "8f", 0.0664, 0.2021, 0.4566], ["Se", "4e", 0, 0.0675, 0.25], ["Se", "8f", 0.1107, 0.3413, 0.6654]], "relaxed_in": "r²SCAN+rVV10", "starting_structure": "a measured one from the Crystallography Open Database"}, "ground_state": {"method": "r²SCAN+rVV10", "program": "our DFT code", "energy_above_hull_meV_per_atom": 10, "magnetic_order": "none"}, "notes_on_the_results": {"notes": ["The highest energy at which Cs 5p holds most of the states is −8.07 eV, and the next band begins 2.55 eV above that."]}, "run_times": {"this_property": ["Our DFT code, r²SCAN+rVV10 single point with density of states (14 atoms, 4×4×4 k-mesh, 392-point k-mesh for the density of states): 51 s on 16 vCPUs (AMD EPYC)."]}}